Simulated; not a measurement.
{"formula": "RbNaGa2Br8", "space_group": "R-3", "property": "effective masses", "method": {"name": "r²SCAN+rVV10 without spin–orbit coupling or phonons, as the bare bands' conductivity masses, averaged over each edge's carriers at 300 K", "program": "The DFT code and BoltzTraP2 26.3.1", "known_error": "We have no test on bands as narrow as its holes', whose masses depend strongly on the functional, and whose real carriers often hop as small polarons, while in our tests the electrons' masses of 12 semiconductors were 8% off HSE06's."}, "notes": ["A carrier's mass is the harmonic mean over directions.", "The distance to the next band is the least at one k-point, among the states within 0.1 eV of the edge.", "Spin–orbit coupling splits a degenerate valence top, and can make the holes' density-of-states mass lighter.", "The remaining notes are on the crystal's structure and ground state.", "The gap of a halide in r²SCAN+rVV10 is typically 25 to 35% too narrow, by our tests."], "values": {"electron_mass_mₑ": 0.5, "electron_masses_by_direction_mₑ": {"in the ab plane": 0.45, "along c": 0.64}, "electron_density_of_states_mass_mₑ": 0.48, "effective_density_of_conduction_states_at_300_K_per_cm3": 8.3e+18, "conduction_bottom_at": "Γ", "distance_to_the_next_conduction_band_eV": 0.51, "hole_mass_mₑ": 8.0, "hole_masses_by_direction_mₑ": {"in the ab plane": 7.3, "along c": 9.6}, "hole_density_of_states_mass_mₑ": 14, "effective_density_of_valence_states_at_300_K_per_cm3": 1.2e+21, "valence_top_at": "Γ", "distance_to_the_next_valence_band_eV": 0.0}, "structure": {"cell": {"a": 6.75, "c": 28.738}, "sites": [["Rb", "3a", 0, 0, 0], ["Na", "3b", 0, 0, 0.5], ["Ga", "6c", 0, 0, 0.2521], ["Br", "6c", 0, 0, 0.3332], ["Br", "18f", 0.0084, 0.3593, 0.56]], "relaxed_in": "r²SCAN+rVV10", "starting_structure": "a calculated one from the Alexandria database"}, "ground_state": {"method": "r²SCAN+rVV10", "program": "dft", "energy_above_hull_meV_per_atom": 0, "magnetic_order": "none"}, "notes_on_the_results": {"notes": ["Two bands meet at the valence top, to within 5 meV."]}, "run_times": {"this_property": ["r²SCAN+rVV10 single point with band energies, 5 runs (12 atoms, 32 k-points): from 8 s (bands at 35 k-points) to 23 s (bands at 320 k-points) on 16 vCPUs (Intel Xeon), summing to 88 s.", "BoltzTraP2, band interpolation and Boltzmann transport (12 atoms, 9 bands, 535 irreducible k-points): 7 s on 4 vCPUs (AMD EPYC).", "Together these used 24 vCPU-minutes."]}}